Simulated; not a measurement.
{"formula": "Ag4Sn2Te5", "space_group": "R-3m", "property": "plasma frequency and Fermi velocity", "method": {"name": "r²SCAN+rVV10", "program": "The DFT code and BoltzTraP2 26.3.1", "known_error": "In our tests on 28 metals, its plasma frequencies missed the measured ones by 13% in the median and were mostly too high, most of all in the magnets Fe and FeSn, at 1.7 and 2.6 times the measured."}, "notes": ["BoltzTraP2 interpolated the bands from 512 irreducible k-points. The sums over the Fermi surface are at 300 K, without spin–orbit coupling. The plasma frequency is Drude's, unscreened. All electrons are taken to have one mean free path λ, which isn't calculated. Correlations that make electrons heavier are left out."], "structure": {"cell": {"a": 4.379, "c": 57.827}, "sites": [["Ag", "6c", 0, 0, 0.0856], ["Ag", "6c", 0, 0, 0.1815], ["Sn", "6c", 0, 0, 0.3656], ["Te", "3a", 0, 0, 0], ["Te", "6c", 0, 0, 0.1322], ["Te", "6c", 0, 0, 0.2695]], "relaxed_in": "r²SCAN+rVV10", "starting_structure": "a calculated one from the Alexandria database"}, "values": {"plasma_frequency_eV": 2.5, "rms_fermi_velocity_1e5_m_per_s": 3.8, "resistivity_times_mean_free_path_1e-16_ohm_m2": 33.7, "lowest_plasma_frequency_eV": 1.59, "highest_plasma_frequency_eV": 2.85, "resistivity_times_mean_free_path_along_best_axis_1e-16_ohm_m2": 26.6, "resistivity_times_mean_free_path_along_worst_axis_1e-16_ohm_m2": 71.3}, "ground_state": {"method": "r²SCAN+rVV10", "program": "dft", "energy_above_hull_meV_per_atom": 87, "magnetic_order": "none"}, "notes_on_the_results": {"notes": ["The plasma frequency is 2.85 eV in the ab plane and 1.59 along c, with a root mean square of 2.50. On their own k-mesh, these sums have 0.48 states per eV and atom at the Fermi level.", "The resistivity times λ is 26.6 × 10⁻¹⁶ Ω m² in the ab plane and 71.3 along c, with a harmonic mean of 33.7."]}, "run_times": {"this_property": ["r²SCAN+rVV10 single point with band energies, 7 runs (11 atoms, 169 k-points): from 9 s (bands at 32 k-points) to 46 s (bands at 512 k-points) on 16 vCPUs (AMD EPYC), summing to 3.1 min.", "BoltzTraP2, band interpolation and Boltzmann transport, 4 runs (11 atoms): from 3 s (6 bands, 32 irreducible k-points) to 4 s (7 bands, 512 irreducible k-points) on 4 vCPUs (AMD EPYC), summing to 14 s.", "Together these used 51 vCPU-minutes."]}}